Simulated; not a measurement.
{"formula": "BiInO3", "space_group": "Pna2_1", "property": "electronic permittivity and Born charges", "method": {"name": "HSE06 perturbation theory, with the ions held, on the structure from r²SCAN", "program": "dft", "known_error": "In our tests of HSE06 on 19 crystals without moments, the electronic permittivity was typically 2% from the measured one, and at worst 35% too low."}, "notes": ["The indices and the reflectance, at normal incidence, hold well below the gap and above the vibrations, and the polarisability is by Clausius and Mossotti's relation. A single permittivity is a mean over directions, and the single index and the reflectance follow from the mean electronic permittivity. The principal indices are listed lowest first, and the birefringence is their spread.", "Tensors have x along a and y in the plane of a and b, and a Born tensor is that of the atom at its site's listed position, with a row for each direction of the field. An element's sites are numbered in the structure's order.", "The structure's stability wasn't tested in HSE06.", "The values leave out spin–orbit coupling.", "The remaining notes are on the crystal's structure and ground state.", "With spin–orbit coupling a gap in r²SCAN is usually too narrow, so it needn't be nearer the real one than the gap without."], "structure": {"cell": {"a": 5.964, "b": 5.624, "c": 8.437}, "sites": [["Bi", "4a", 0.062, 0.0049, 0], ["In", "4a", 0.0023, 0.5024, 0.2208], ["O", "4a", 0.0457, 0.6109, 0.4619], ["O", "4a", 0.1671, 0.163, 0.2253], ["O", "4a", 0.2046, 0.1971, 0.6427]], "relaxed_in": "r²SCAN", "starting_structure": "a calculated one from the Materials Project"}, "values": {"electronic_permittivity": 5.14, "refractive_index": 2.27, "principal_refractive_indices": [2.217, 2.277, 2.306], "birefringence": 0.089, "reflectance_below_the_gap": 0.15, "electronic_polarisability_Å3_per_formula_unit": 9.79, "electronic_permittivity_tensor": [[5.19, 0, 0], [0, 5.32, 0], [0, 0, 4.91]], "born_charges_e": [{"site": "Bi", "mean": 4.47, "tensor": [[4.61, -0.13, 0.25], [0.56, 4.77, -0.68], [0.24, -0.3, 4.02]]}, {"site": "In", "mean": 3.5, "tensor": [[3.53, 0.31, 0.17], [0.07, 3.51, 0.23], [0.18, 0.2, 3.46]]}, {"site": "O1", "mean": -2.69, "tensor": [[-2.66, 1.04, 0.06], [0.88, -3.0, -0.22], [-0.21, -0.43, -2.42]]}, {"site": "O2", "mean": -2.57, "tensor": [[-2.31, 0.24, -0.12], [0.11, -2.37, -0.39], [-0.11, -0.45, -3.03]]}, {"site": "O3", "mean": -2.7, "tensor": [[-3.17, -0.63, -0.35], [-0.73, -2.92, 0.03], [-0.24, 0.02, -2.02]]}]}, "ground_state": {"method": "r²SCAN", "program": "dft", "energy_above_hull_meV_per_atom": 29, "magnetic_order": "none"}, "notes_on_the_results": {"notes": ["The field's k-mesh was a little too coarse. So the response is corrected by two thirds of the change that r²SCAN shows from that mesh to a converged one, since HSE06's electronic permittivity changed by about that share in our tests. Uncorrected, its mean is 5.00.", "The remaining notes are on the crystal's structure and ground state.", "Without spin–orbit coupling, a wide gap in r²SCAN of an oxide of Bi is typically within about 10% of the measured edge of absorption."]}, "run_times": {"this_property": ["HSE06 single point (20 atoms, 8 k-points): 18 s on 16 vCPUs (AMD EPYC).", "HSE06 DFPT permittivity and Born charges with their ground state (20 atoms, 8 k-points): 7.8 min on 16 vCPUs (AMD EPYC).", "r²SCAN DFPT permittivity and Born charges with their ground state (20 atoms, 8 k-points): 68 s on 4 vCPUs (AMD EPYC).", "r²SCAN DFPT permittivity and Born charges with their ground state (20 atoms, 36 k-points, 144-point k-mesh for the field's response in a reduced basis): 2.3 min on 16 vCPUs (AMD EPYC).", "Together these used 2.9 vCPU-hours."]}}